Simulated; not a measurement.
{"series": "A free film of tetragonal (P4₂/nmc) Hf0.5Zr0.5O2 with (110) faces, 8 layers of cations thick, bare", "what_changes": "the strain", "about": "These values are gathered from the members' own records, and the series may have further members that aren't given here. A pair of members is compared in the methods that have both. The methods disagree on it if two put it in opposite orders, each by more than any stated margin, and it's otherwise too close to tell if one is within that margin. Signs are counted likewise. A percentage is null where the mean size is within the margin. Agreement between methods doesn't show that they're right.", "quantities": [{"quantity": "the mean surface energy of its two faces, in J/m²", "methods_and_checks": ["Single points, in VASP unless another code is named, on r²SCAN+rVV10 structures that the learned potential PET-MAD searched, at 0 K with static nuclei. One-shot HSE06 is HSE06's energy and levels on r²SCAN+rVV10's orbitals, without self-consistency. r²SCAN+rVV10's bare surface energies, as means over Wulff shapes, against 17 measured on oxides, nearly all by calorimetry on powders: 28% off on average (our mark is 25%), and 7 are too large in size; the changes between them are 79% off (mark 50%), and 37 of 49 go the right way. This missed our marks. The measurements disagree too: monoclinic ZrO2 has 3.45 J/m² by its heat of solution (Radha et al., 2009), and 1.93 by that of adsorbing water (Drazin and Castro, 2015). r²SCAN+rVV10's shifts of the outer atoms, against 18 from diffraction on TiO2, Al2O3, MgO and ZnO: 64% off on average (our mark is 40%), and 12 are too large in size; 16 of 18 have the right sign. This missed our marks. A search with twice the effort, from another seed, found a lower form, by over 0.02 J/m², in 0 of 40 bare films that keep their phase. The largest gain was 0.00 J/m², or 0% of their mean surface energy. The records give the forms so found, but a film with no such start may have missed as much."], "members": [{"member": "at its crystal's own lattice", "note": "A film that we count as having left this phase is 0.56 J/m² lower in r²SCAN+rVV10. Any faces with which it leaves its phase are passed over, so its faces needn't be those that it has at other thicknesses.", "r²SCAN+rVV10": 2.06, "r²SCAN": 1.763, "PBEsol": 1.727, "LDA": 2.081, "one-shot HSE06": 1.626, "HSE06": 1.626}, {"member": "with its lattice free", "note": "It isn't the lowest form, as even at the crystal's own lattice a film that we count as having left this phase lies 0.49 J/m² lower in r²SCAN+rVV10.", "r²SCAN+rVV10": 1.993, "r²SCAN": 1.744, "PBEsol": 1.657, "LDA": 1.901, "one-shot HSE06": 1.6, "HSE06": 1.597}], "agreement": {"margin": 0.02, "all methods": {"on_each_member's_sign": {"agree": 2, "disagree": 0}, "on_each_pair's_order": {"agree": 0, "disagree": 0, "too_close_to_tell": 1}}, "r²SCAN against r²SCAN+rVV10": {"on_each_member's_sign": {"agree": 2, "disagree": 0}, "on_each_pair's_order": {"agree": 0, "disagree": 0, "too_close_to_tell": 1}, "mean_difference": -0.273, "mean_absolute_difference_as_percent_of_the_mean_size": 13.5, "mean_absolute_difference_in_changes_between_members_as_percent_of_their_mean_size": 71.6}, "PBEsol against r²SCAN+rVV10": {"on_each_member's_sign": {"agree": 2, "disagree": 0}, "on_each_pair's_order": {"agree": 1, "disagree": 0}, "mean_difference": -0.335, "mean_absolute_difference_as_percent_of_the_mean_size": 16.5, "mean_absolute_difference_in_changes_between_members_as_percent_of_their_mean_size": 4.5}, "LDA against r²SCAN+rVV10": {"on_each_member's_sign": {"agree": 2, "disagree": 0}, "on_each_pair's_order": {"agree": 1, "disagree": 0}, "mean_difference": -0.0355, "mean_absolute_difference_as_percent_of_the_mean_size": 2.8, "mean_absolute_difference_in_changes_between_members_as_percent_of_their_mean_size": 168.7}, "one-shot HSE06 against r²SCAN+rVV10": {"on_each_member's_sign": {"agree": 2, "disagree": 0}, "on_each_pair's_order": {"agree": 1, "disagree": 0}, "mean_difference": -0.414, "mean_absolute_difference_as_percent_of_the_mean_size": 20.4, "mean_absolute_difference_in_changes_between_members_as_percent_of_their_mean_size": 61.2}, "HSE06 against r²SCAN+rVV10": {"on_each_member's_sign": {"agree": 2, "disagree": 0}, "on_each_pair's_order": {"agree": 1, "disagree": 0}, "mean_difference": -0.415, "mean_absolute_difference_as_percent_of_the_mean_size": 20.5, "mean_absolute_difference_in_changes_between_members_as_percent_of_their_mean_size": 56.7}}}, {"quantity": "the film's energy over the compound's usual crystal, in meV per cation", "methods_and_checks": ["Single points, in VASP unless another code is named, on r²SCAN+rVV10 structures that the learned potential PET-MAD searched, at 0 K with static nuclei. One-shot HSE06 is HSE06's energy and levels on r²SCAN+rVV10's orbitals, without self-consistency. r²SCAN+rVV10's bare surface energies, as means over Wulff shapes, against 17 measured on oxides, nearly all by calorimetry on powders: 28% off on average (our mark is 25%), and 7 are too large in size; the changes between them are 79% off (mark 50%), and 37 of 49 go the right way. This missed our marks. The measurements disagree too: monoclinic ZrO2 has 3.45 J/m² by its heat of solution (Radha et al., 2009), and 1.93 by that of adsorbing water (Drazin and Castro, 2015). r²SCAN+rVV10's shifts of the outer atoms, against 18 from diffraction on TiO2, Al2O3, MgO and ZnO: 64% off on average (our mark is 40%), and 12 are too large in size; 16 of 18 have the right sign. This missed our marks. A search with twice the effort, from another seed, found a lower form, by over 0.02 J/m², in 0 of 40 bare films that keep their phase. The largest gain was 0.00 J/m², or 0% of their mean surface energy. The records give the forms so found, but a film with no such start may have missed as much."], "members": [{"member": "at its crystal's own lattice", "note": "A film that we count as having left this phase is 0.56 J/m² lower in r²SCAN+rVV10. Any faces with which it leaves its phase are passed over, so its faces needn't be those that it has at other thicknesses.", "r²SCAN+rVV10": 516.5, "r²SCAN": 474.8, "PBEsol": 460.0, "LDA": 510.5, "one-shot HSE06": 458.6, "HSE06": 457.5}, {"member": "with its lattice free", "note": "It isn't the lowest form, as even at the crystal's own lattice a film that we count as having left this phase lies 0.49 J/m² lower in r²SCAN+rVV10.", "r²SCAN+rVV10": 502.7, "r²SCAN": 471.0, "PBEsol": 445.6, "LDA": 473.7, "one-shot HSE06": 453.3, "HSE06": 451.6}], "agreement": {"margin": 3.0, "all methods": {"on_each_member's_sign": {"agree": 2, "disagree": 0}, "on_each_pair's_order": {"agree": 1, "disagree": 0}}, "r²SCAN against r²SCAN+rVV10": {"on_each_member's_sign": {"agree": 2, "disagree": 0}, "on_each_pair's_order": {"agree": 1, "disagree": 0}, "mean_difference": -36.7, "mean_absolute_difference_as_percent_of_the_mean_size": 7.2, "mean_absolute_difference_in_changes_between_members_as_percent_of_their_mean_size": 72.5}, "PBEsol against r²SCAN+rVV10": {"on_each_member's_sign": {"agree": 2, "disagree": 0}, "on_each_pair's_order": {"agree": 1, "disagree": 0}, "mean_difference": -56.8, "mean_absolute_difference_as_percent_of_the_mean_size": 11.1, "mean_absolute_difference_in_changes_between_members_as_percent_of_their_mean_size": 4.3}, "LDA against r²SCAN+rVV10": {"on_each_member's_sign": {"agree": 2, "disagree": 0}, "on_each_pair's_order": {"agree": 1, "disagree": 0}, "mean_difference": -17.5, "mean_absolute_difference_as_percent_of_the_mean_size": 3.4, "mean_absolute_difference_in_changes_between_members_as_percent_of_their_mean_size": 166.7}, "one-shot HSE06 against r²SCAN+rVV10": {"on_each_member's_sign": {"agree": 2, "disagree": 0}, "on_each_pair's_order": {"agree": 1, "disagree": 0}, "mean_difference": -53.6, "mean_absolute_difference_as_percent_of_the_mean_size": 10.5, "mean_absolute_difference_in_changes_between_members_as_percent_of_their_mean_size": 61.6}, "HSE06 against r²SCAN+rVV10": {"on_each_member's_sign": {"agree": 2, "disagree": 0}, "on_each_pair's_order": {"agree": 1, "disagree": 0}, "mean_difference": -55.0, "mean_absolute_difference_as_percent_of_the_mean_size": 10.8, "mean_absolute_difference_in_changes_between_members_as_percent_of_their_mean_size": 57.2}}}, {"quantity": "the film's gap, in eV", "methods_and_checks": ["Single points, in VASP unless another code is named, on r²SCAN+rVV10 structures that the learned potential PET-MAD searched, at 0 K with static nuclei. One-shot HSE06 is HSE06's energy and levels on r²SCAN+rVV10's orbitals, without self-consistency. The crystals' ionisation energies in HSE06, one-shot or self-consistent, against 9 from photoemission on oxides and GaN: 7% off on average (our mark is 10%), and 3 are too large in size; the changes between them are 71% off (mark 50%), and 24 of 27 go the right way. This missed our marks. A search with twice the effort, from another seed, found a lower form, by over 0.02 J/m², in 0 of 40 bare films that keep their phase. The largest gain was 0.00 J/m², or 0% of their mean surface energy. The records give the forms so found, but a film with no such start may have missed as much. One-shot gaps are wider than self-consistent ones by 10% in TiO2, 32% in CeO2, and within 5% of them in our other compounds that had both."], "members": [{"member": "at its crystal's own lattice", "note": "A film that we count as having left this phase is 0.56 J/m² lower in r²SCAN+rVV10. Any faces with which it leaves its phase are passed over, so its faces needn't be those that it has at other thicknesses.", "r²SCAN+rVV10": 3.98, "one-shot HSE06": 5.21, "HSE06": 5.09}, {"member": "with its lattice free", "note": "It isn't the lowest form, as even at the crystal's own lattice a film that we count as having left this phase lies 0.49 J/m² lower in r²SCAN+rVV10.", "r²SCAN+rVV10": 4.01, "one-shot HSE06": 5.26, "HSE06": 5.13}], "agreement": {"margin": 0.05, "all methods": {"on_each_member's_sign": {"agree": 2, "disagree": 0}, "on_each_pair's_order": {"agree": 0, "disagree": 0, "too_close_to_tell": 1}}, "one-shot HSE06 against r²SCAN+rVV10": {"on_each_member's_sign": {"agree": 2, "disagree": 0}, "on_each_pair's_order": {"agree": 0, "disagree": 0, "too_close_to_tell": 1}, "mean_difference": 1.24, "mean_absolute_difference_as_percent_of_the_mean_size": 31.0, "mean_absolute_difference_in_changes_between_members_as_percent_of_their_mean_size": null}, "HSE06 against r²SCAN+rVV10": {"on_each_member's_sign": {"agree": 2, "disagree": 0}, "on_each_pair's_order": {"agree": 0, "disagree": 0, "too_close_to_tell": 1}, "mean_difference": 1.11, "mean_absolute_difference_as_percent_of_the_mean_size": 27.9, "mean_absolute_difference_in_changes_between_members_as_percent_of_their_mean_size": null}}}, {"quantity": "the crystal's ionisation energy through the film's faces, as their mean, in eV", "methods_and_checks": ["Single points, in VASP unless another code is named, on r²SCAN+rVV10 structures that the learned potential PET-MAD searched, at 0 K with static nuclei. One-shot HSE06 is HSE06's energy and levels on r²SCAN+rVV10's orbitals, without self-consistency. The crystals' ionisation energies in HSE06, one-shot or self-consistent, against 9 from photoemission on oxides and GaN: 7% off on average (our mark is 10%), and 3 are too large in size; the changes between them are 71% off (mark 50%), and 24 of 27 go the right way. This missed our marks. A search with twice the effort, from another seed, found a lower form, by over 0.02 J/m², in 0 of 40 bare films that keep their phase. The largest gain was 0.00 J/m², or 0% of their mean surface energy. The records give the forms so found, but a film with no such start may have missed as much. One-shot gaps are wider than self-consistent ones by 10% in TiO2, 32% in CeO2, and within 5% of them in our other compounds that had both."], "members": [{"member": "at its crystal's own lattice", "note": "A film that we count as having left this phase is 0.56 J/m² lower in r²SCAN+rVV10. Any faces with which it leaves its phase are passed over, so its faces needn't be those that it has at other thicknesses.", "r²SCAN+rVV10": 7.99, "one-shot HSE06": 8.7, "HSE06": 8.69}, {"member": "with its lattice free", "note": "It isn't the lowest form, as even at the crystal's own lattice a film that we count as having left this phase lies 0.49 J/m² lower in r²SCAN+rVV10.", "r²SCAN+rVV10": 8.29, "one-shot HSE06": 8.99, "HSE06": 9.01}], "agreement": {"margin": 0.05, "all methods": {"on_each_member's_sign": {"agree": 2, "disagree": 0}, "on_each_pair's_order": {"agree": 1, "disagree": 0}}, "one-shot HSE06 against r²SCAN+rVV10": {"on_each_member's_sign": {"agree": 2, "disagree": 0}, "on_each_pair's_order": {"agree": 1, "disagree": 0}, "mean_difference": 0.705, "mean_absolute_difference_as_percent_of_the_mean_size": 8.7, "mean_absolute_difference_in_changes_between_members_as_percent_of_their_mean_size": 3.3}, "HSE06 against r²SCAN+rVV10": {"on_each_member's_sign": {"agree": 2, "disagree": 0}, "on_each_pair's_order": {"agree": 1, "disagree": 0}, "mean_difference": 0.71, "mean_absolute_difference_as_percent_of_the_mean_size": 8.7, "mean_absolute_difference_in_changes_between_members_as_percent_of_their_mean_size": 6.7}}}]}